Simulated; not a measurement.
{"formula": "Ni2RhCu2", "space_group": "C2/m", "property": "relaxed structure and formation energy", "method": {"name": "r²SCAN", "program": "dft", "known_error": "On magnetic metals in our tests, it missed measured formation enthalpies by 0.08 eV per atom and volumes by 2% on average. Its competing phases and elements may have used any of our builds. Put on one zero, their energies agreed within 0.13 meV per atom in nine of ten, but about one magnetic run in fifty ended in another state."}, "notes": ["A learned potential took the relaxation's first steps, and DFT finished it. No distortion of lower symmetry was looked for, except any that an order of spins or orbitals brings, so the crystal may be unstable against one.", "The hull is built from a list of measured and predicted phases of these elements, in the same method. Most of those were relaxed by a learned potential and then loosely by DFT, which in a few left the potential's cell as it was.", "In our tests the cohesive energies of 22 transition metals missed by 0.4 eV per atom on average, and a compound carries its elements' errors in proportion.", "The states at the Fermi level are averaged over about 0.1 eV.", "The formation energy is relative to ferromagnetic fcc Ni, fcc Rh and fcc Cu.", "Our list of phases has no other structure of this formula, so none was compared.", "r²SCAN can give a metal moments that are too large, or that the real one lacks, and can choose the wrong order."], "values": {"formation_energy_eV_per_atom": 0.061, "energy_above_hull_meV_per_atom": 62, "cohesive_energy_eV_per_atom": 4.45, "band_gap_eV": 0.0, "states_at_fermi_level_per_eV_per_atom": 0.96, "unenhanced_sommerfeld_coefficient_mJ_per_K2_per_mol_of_atoms": 2.27, "density_g_per_cm3": 9.91, "volume_Å3_per_atom": 11.64, "magnetic_order": "ferromagnetic", "kind_of_order_is_decided_in_this_method": true, "net_moment_μB_per_formula_unit": 1.98, "dimensions_of_bonding": 3, "is_polar": false, "nearest_neighbours_Å": {"Cu–Cu": 2.49, "Ni–Cu": 2.52, "Ni–Rh": 2.53}, "neighbours": {"Ni": "6 Cu at 2.52 to 2.60 Å, 3 Ni (2 at 2.52 and 1 at 2.55 Å) and 3 Rh (1 at 2.53 and 2 at 2.55 Å) [cuboctahedron]", "Rh": "6 Ni (2 at 2.53 and 4 at 2.55 Å) and 6 Cu at 2.55 Å [cuboctahedron]", "Cu": "3 Cu (1 at 2.49 and 2 at 2.57 Å), 6 Ni at 2.52 to 2.60 Å and 3 Rh at 2.55 Å [cuboctahedron]"}, "shortest_distances_of_other_pairs_Å": {"Rh–Rh": 3.57}, "lowest_mixture_of_other_formulas": [{"formula": "Ni4Rh", "space_group": "I4/m", "share_of_atoms": 0.5, "formation_energy_eV_per_atom": -0.002, "structure_is_from": "Alexandria"}, {"formula": "Cu", "share_of_atoms": 0.4}, {"formula": "Rh", "share_of_atoms": 0.1}], "energy_above_that_mixture_meV_per_atom": 62}, "structure": {"cell": {"a": 8.069, "b": 3.573, "c": 5.717, "beta": 135.07}, "sites": [["Ni", "4i", 0.397, 0, 0.1986], ["Rh", "2a", 0, 0, 0], ["Cu", "4i", 0.1952, 0, 0.5967]], "relaxed_in": "r²SCAN", "before_relaxation": {"source": "a calculated one from the Alexandria database", "space_group": "C2/m", "cell": {"a": 8.125, "b": 3.637, "c": 5.758, "beta": 134.84}, "sites": [["Ni", "4i", 0.3974, 0, 0.1984], ["Rh", "2a", 0, 0, 0], ["Cu", "4i", 0.1957, 0, 0.5978]]}}, "run_times": {"relaxation_and_ground_state": ["The learned potential PET-OMat, first guess at the structure, which DFT may not use (5 atoms): 8 s on 4 vCPUs (AMD EPYC).", "r²SCAN single point, 5 runs (5 atoms): from 11 s (160 k-points, spin-polarised) to 37 s (768 k-points, spin-polarised, light settings) on 4 vCPUs (AMD EPYC), summing to 1.7 min.", "r²SCAN single point, 11 runs (spin-polarised): from 8 s (10 atoms, 384 k-points, light settings) to 39 s (20 atoms, 192 k-points, light settings) on 16 vCPUs (AMD EPYC), summing to 3.9 min.", "r²SCAN relaxation, 3 runs (spin-polarised): from 17 s (5 atoms, 768 k-points, 5 steps) to 20 s (10 atoms, 384 k-points, 5 steps) on 16 vCPUs (AMD EPYC), summing to 54 s.", "r²SCAN single point, 3 runs (10 atoms, 384 k-points, spin-polarised, light settings): 37 to 95 s each on 16 vCPUs (AMD EPYC), summing to 3.5 min.", "r²SCAN single point with band energies, 2 runs (5 atoms, 1,620 k-points, bands at 469 k-points, spin-polarised): 15 to 16 s each on 16 vCPUs (AMD EPYC).", "Together these used 2.5 vCPU-hours."]}}